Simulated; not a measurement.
{"material": "amorphous SiO₂/largely crystalline HfO₂ with an oxide layer of 50% Gd and 50% Ge", "family": "dipole layers between amorphous silica and largely crystalline hafnia", "design": {"dopant": "Ge", "codopant": "Gd", "share": 50}, "added_cations_1e14_per_cm2": {"Gd": 3.63, "Ge": 3.63}, "method": "Learned potentials made this structure. NEP89 quenched the two films, and PET-MAD relaxed them, and then, with every mass set to 25 u, melted the middle of the stack at 5000 K, held it at 3200 K for 4.5 ps, cooled it to 1400 K in 9 ps and then to 100 K, and relaxed it. r²SCAN in VASP at 420 eV (PAW, Γ point, dipole correction) then relaxed it for up to 12 steps, towards 0.12 eV/Å. Atoms tagged 0 stayed where the potentials put them, and those tagged 2 moved as one body. A threshold shift is the vacuum step of a blank, which is the same stack with a layer of HfO₂, less this stack's. The learned potential is poor for open 4f shells, so it melted Y in place of Gd, and only the DFT relaxation tells the two apart. There Gd is trivalent, with its 4f electrons held in the core, so their levels are left out of the gap. Our DFT code has no PAW file of Eu, Gd or Yb with 4f in the core, so VASP calculated these cells. The undoped ones are our DFT code's.", "check_against_measurements": "This method missed its check: for six elements, differences between mean shifts were 0.32 V off, where 0.25 was allowed and predicting no change gives 0.44. That supports a large change's direction, and not its size. The other quantities are unchecked. Measured with Gd alone, in other stacks: about −0.35 V from a cap of unknown dose, though +0.11 V without the gate's silicon overlayer (Caraveo-Frescas et al., Applied Physics Letters, 2012). No measured shift was compared for Ge.", "limits": "There is no silicon channel, gate metal or fixed charge, and the layer was put at the interface by hand. The potentials have no explicit long-range electrostatics. PET-MAD's energies favour large dipoles more than r²SCAN's do, so it probably exaggerates differences between layers. The slab's free faces can set its gap. The melt's height is fixed by an assumed volume for each oxide, which the added thickness mostly repeats.", "note": "This is one small glass. Its step scatters from glass to glass by 0.6 to 1.2 V, depending on the layer, so only the mean of many is a prediction. A state's shares are of its weight inside VASP's PAW spheres, and another division would give other shares.", "zero_of_the_shifts": "The blank only adds HfO₂ to HfO₂, which should shift nothing, yet its vacuum step lies 0.26 ± 0.05 V from that of the stack with no layer, for an unknown cause. So the zero of these shifts is unsure by about that much, and those from the blank were mostly more negative than the measured ones.", "threshold_shift_of_all_cells_V": {"mean": -0.28, "standard_error": 0.069, "cells": 125, "mean_from_the_stack_with_no_layer": -0.024}, "r2SCAN": {"vacuum_step_hafnia_less_silica_eV": -0.793, "slab_gap_eV": 3.699, "highest_filled_state_shares": {"Si": 0.0, "O": 0.9, "Hf": 0.07, "Gd": 0.03, "Ge": 0.0}, "lowest_empty_state_shares": {"Si": 0.08, "O": 0.32, "Hf": 0.01, "Gd": 0.49, "Ge": 0.1}, "threshold_shift_V": -0.823, "largest_force_left_eV_per_angstrom": 0.199, "dopants": {"Gd": {"effective_coordination_number": 4.78, "oxygen_bond_angstrom": 2.252, "share_of_its_oxygens_on_Si": 0.47, "share_of_its_oxygens_on_Hf": 0.42}, "Ge": {"effective_coordination_number": 3.93, "oxygen_bond_angstrom": 1.756, "share_of_its_oxygens_on_Si": 0.43, "share_of_its_oxygens_on_Hf": 0.29}}, "Si_O_Si_bridges": 41, "oxygens_on_one_Si": 14, "O_O_bonds": 0}, "structure_from_the_learned_potentials": {"cell_angstrom": [10.5, 10.5, 29.0], "elements": "Si O Si O O O O O O Si O O O O Si Si O Si O Si O O O O Si O Si Si O O Si O O Si Si Si O O O Si O Si O O O Si Si Si Si O O O O O O O O O O O Si Si O O Si O O Si O O O O Hf O O O O O O O O O O O Hf Hf Hf O Hf O O O O O Hf Hf O O Hf O Hf O O O Hf O O O O Hf Hf O O Hf O O O O Hf Hf O O Hf Hf O O Hf O O Hf O O O Hf Hf O O O Hf O Hf O Hf O Gd O Gd O O O O Gd O O Ge O O Gd O Ge O O O Ge O Ge", "tags": "1110101011001010111000011000011000001001101011011110011011100010000111001111212221121112122211122121222212112221222121112112111221111221122122221111111111111111111111", "positions_angstrom": [[5.154, 8.576, 11.694], [10.035, 1.221, 10.047], [2.63, 8.073, 13.155], [9.895, 1.526, 6.067], [7.552, 9.968, 9.805], [2.95, 8.216, 5.345], [2.053, 7.25, 11.814], [3.954, 6.67, 8.77], [8.027, 1.065, 11.68], [5.826, 1.995, 16.631], [7.539, 0.433, 5.299], [5.524, 9.154, 5.27], [9.406, 3.255, 11.719], [8.316, 4.594, 7.711], [7.831, 9.964, 11.413], [4.426, 3.384, 8.593], [3.014, 4.813, 11.54], [7.275, 4.363, 8.925], [1.826, 2.24, 10.459], [0.412, 2.685, 6.61], [1.203, 8.597, 7.256], [1.874, 0.763, 8.234], [1.94, 2.366, 6.194], [5.486, 4.312, 12.468], [10.344, 4.106, 12.697], [10.326, 4.081, 6.045], [7.068, 9.426, 5.74], [8.041, 10.284, 8.34], [0.317, 2.795, 8.239], [5.039, 8.743, 10.095], [1.992, 2.14, 12.082], [9.375, 7.399, 7.29], [2.1, 6.208, 6.839], [9.219, 7.242, 5.673], [4.06, 9.236, 6.0], [2.875, 1.327, 7.044], [1.175, 3.216, 12.975], [3.12, 4.274, 8.264], [8.546, 5.795, 5.348], [8.757, 2.162, 10.738], [6.471, 9.425, 12.139], [1.636, 7.568, 6.066], [0.308, 5.397, 11.734], [5.764, 4.244, 8.24], [7.782, 2.996, 9.758], [4.239, 3.714, 11.665], [8.265, 1.59, 6.176], [3.9, 8.33, 9.013], [1.815, 5.784, 11.137], [4.57, 3.132, 10.194], [9.088, 8.981, 11.645], [0.289, 7.352, 5.14], [3.415, 0.221, 6.001], [7.421, 5.646, 9.852], [2.536, 8.903, 9.655], [9.588, 9.929, 8.004], [9.73, 4.592, 14.058], [3.539, 2.431, 12.438], [6.996, 1.847, 15.493], [7.849, 1.303, 7.754], [10.303, 8.498, 8.054], [2.657, 5.803, 8.314], [1.575, 5.875, 9.546], [7.112, 9.356, 7.372], [8.732, 4.411, 6.167], [4.313, 8.902, 7.551], [8.168, 8.371, 5.139], [0.908, 1.707, 9.228], [1.34, 0.69, 12.451], [10.35, 7.998, 9.585], [4.19, 2.051, 7.69], [7.878, 3.098, 5.674], [4.224, 9.631, 18.321], [5.969, 5.822, 18.223], [2.434, 5.872, 18.312], [5.243, 6.999, 11.992], [0.735, 4.218, 23.86], [0.73, 5.848, 20.215], [4.236, 4.219, 23.86], [0.736, 9.468, 23.861], [9.488, 1.809, 21.851], [4.304, 0.619, 20.125], [9.486, 0.823, 18.221], [7.736, 9.467, 23.86], [7.828, 10.068, 18.252], [4.16, 4.68, 18.38], [5.872, 7.145, 19.76], [4.238, 9.467, 23.86], [2.441, 7.307, 19.717], [5.987, 9.784, 22.041], [5.985, 1.811, 21.851], [9.488, 9.784, 22.04], [0.752, 8.373, 20.022], [9.496, 3.452, 18.228], [0.756, 4.586, 18.47], [2.486, 8.317, 23.431], [4.233, 7.027, 23.798], [4.013, 5.008, 16.416], [9.487, 3.068, 23.433], [2.508, 3.338, 18.128], [4.237, 5.652, 22.33], [7.739, 4.218, 23.861], [7.739, 7.026, 23.801], [4.238, 1.777, 23.808], [9.633, 7.162, 19.766], [2.486, 4.536, 22.042], [4.181, 8.376, 19.92], [1.478, 0.41, 15.437], [9.487, 4.532, 22.038], [5.987, 3.067, 23.434], [9.487, 8.316, 23.432], [7.666, 0.662, 20.111], [0.737, 7.026, 23.805], [4.238, 0.405, 22.335], [2.481, 7.063, 21.847], [7.611, 3.265, 19.825], [0.737, 1.777, 23.806], [2.465, 8.639, 18.134], [7.819, 4.7, 18.279], [4.441, 6.774, 15.748], [2.488, 1.815, 21.853], [9.174, 8.673, 18.558], [9.496, 2.107, 19.729], [2.487, 3.069, 23.435], [2.628, 0.747, 18.052], [0.75, 4.176, 16.364], [2.55, 1.958, 19.719], [5.988, 4.535, 22.043], [5.988, 7.06, 21.849], [5.978, 2.011, 19.707], [7.746, 6.18, 20.122], [0.807, 0.683, 20.194], [4.325, 3.168, 19.83], [7.738, 0.402, 22.333], [0.736, 5.654, 22.331], [6.02, 3.231, 17.739], [6.358, 8.847, 18.871], [7.737, 1.776, 23.803], [0.738, 0.404, 22.334], [9.582, 5.909, 18.221], [7.739, 5.651, 22.331], [9.49, 7.06, 21.849], [5.987, 8.317, 23.431], [2.488, 9.788, 22.044], [8.845, 6.744, 10.893], [7.872, 6.088, 12.597], [2.333, 2.291, 16.236], [8.129, 10.05, 16.279], [0.801, 3.159, 19.936], [3.027, 7.21, 14.4], [9.727, 2.194, 15.538], [0.932, 9.26, 10.973], [9.414, 0.133, 13.978], [8.132, 4.598, 16.294], [9.623, 3.959, 15.72], [4.391, 1.989, 15.961], [1.203, 8.901, 13.354], [0.705, 9.885, 18.429], [3.787, 9.052, 12.525], [8.524, 0.938, 15.355], [5.907, 6.324, 14.577], [4.222, 5.873, 20.171], [4.725, 8.414, 16.801], [6.22, 5.876, 12.944], [5.929, 0.782, 17.837], [0.655, 10.49, 14.024]]}, "structure_after_r2SCAN": {"cell_angstrom": [10.5, 10.5, 29.0], "elements": "Si O Si O O O O O O Si O O O O Si Si O Si O Si O O O O Si O Si Si O O Si O O Si Si Si O O O Si O Si O O O Si Si Si Si O O O O O O O O O O O Si Si O O Si O O Si O O O O Hf O O O O O O O O O O O Hf Hf Hf O Hf O O O O O Hf Hf O O Hf O Hf O O O Hf O O O O Hf Hf O O Hf O O O O Hf Hf O O Hf Hf O O Hf O O Hf O O O Hf Hf O O O Hf O Hf O Hf O Gd O Gd O O O O Gd O O Ge O O Gd O Ge O O O Ge O Ge", "tags": "1110101011001010111000011000011000001001101011011110011011100010000111001111212221121112122211122121222212112221222121112112111221111221122122221111111111111111111111", "positions_angstrom": [[5.326, 8.458, 11.685], [10.055, 1.256, 10.08], [2.826, 7.875, 13.232], [9.895, 1.526, 6.067], [7.601, 9.99, 9.82], [2.95, 8.216, 5.345], [2.192, 7.129, 11.864], [3.954, 6.67, 8.77], [8.086, 1.051, 11.726], [6.408, 1.762, 16.835], [7.539, 0.433, 5.299], [5.524, 9.154, 5.27], [9.425, 3.244, 11.825], [8.316, 4.594, 7.711], [7.904, 9.958, 11.428], [4.426, 3.384, 8.593], [3.121, 4.731, 11.53], [7.278, 4.356, 8.933], [1.888, 2.171, 10.448], [0.412, 2.685, 6.61], [1.203, 8.597, 7.256], [1.874, 0.763, 8.234], [1.94, 2.366, 6.194], [5.597, 4.22, 12.467], [10.462, 4.017, 12.776], [10.326, 4.081, 6.045], [7.068, 9.426, 5.74], [8.041, 10.284, 8.34], [0.317, 2.795, 8.239], [5.111, 8.679, 10.098], [2.127, 2.03, 12.056], [9.375, 7.399, 7.29], [2.1, 6.208, 6.839], [9.219, 7.242, 5.673], [4.06, 9.236, 6.0], [2.875, 1.327, 7.044], [1.272, 3.07, 12.925], [3.12, 4.274, 8.264], [8.546, 5.795, 5.348], [8.793, 2.179, 10.8], [6.552, 9.417, 12.146], [1.636, 7.568, 6.066], [0.424, 5.298, 11.794], [5.764, 4.244, 8.24], [7.826, 3.018, 9.801], [4.348, 3.64, 11.66], [8.265, 1.59, 6.176], [3.951, 8.318, 9.024], [1.902, 5.688, 11.162], [4.629, 3.08, 10.172], [9.138, 8.943, 11.653], [0.289, 7.352, 5.14], [3.415, 0.221, 6.001], [7.417, 5.655, 9.842], [2.598, 8.884, 9.685], [9.588, 9.929, 8.004], [10.091, 4.452, 14.248], [3.67, 2.347, 12.418], [7.558, 1.632, 15.689], [7.849, 1.303, 7.754], [10.303, 8.498, 8.054], [2.657, 5.803, 8.314], [1.605, 5.845, 9.58], [7.112, 9.356, 7.372], [8.732, 4.411, 6.167], [4.313, 8.902, 7.551], [8.168, 8.371, 5.139], [0.916, 1.701, 9.232], [1.614, 0.545, 12.482], [10.403, 7.996, 9.576], [4.19, 2.051, 7.69], [7.878, 3.098, 5.674], [4.855, 9.344, 18.495], [6.618, 5.527, 18.454], [3.064, 5.605, 18.492], [5.64, 6.893, 11.878], [1.377, 3.927, 24.016], [1.366, 5.557, 20.387], [4.879, 3.928, 24.016], [1.378, 9.177, 24.017], [10.13, 1.518, 22.007], [4.934, 0.336, 20.283], [10.069, 0.583, 18.397], [8.379, 9.176, 24.016], [8.425, 9.8, 18.443], [4.804, 4.43, 18.531], [6.503, 6.869, 19.934], [4.88, 9.176, 24.016], [3.078, 7.024, 19.899], [6.629, 9.493, 22.197], [6.627, 1.52, 22.007], [10.13, 9.493, 22.196], [1.383, 8.072, 20.178], [10.13, 3.212, 18.458], [1.388, 4.322, 18.653], [3.128, 8.026, 23.587], [4.875, 6.736, 23.954], [4.648, 4.876, 16.586], [10.13, 2.776, 23.589], [3.135, 3.094, 18.291], [4.879, 5.361, 22.486], [8.381, 3.927, 24.017], [8.381, 6.734, 23.957], [4.88, 1.486, 23.964], [10.269, 6.884, 19.947], [3.128, 4.245, 22.198], [4.821, 8.082, 20.087], [2.0, 0.186, 15.469], [10.13, 4.24, 22.194], [6.629, 2.776, 23.59], [10.13, 8.025, 23.588], [8.275, 0.364, 20.283], [1.379, 6.734, 23.961], [4.88, 0.114, 22.491], [3.123, 6.772, 22.003], [8.23, 2.968, 20.013], [1.38, 1.486, 23.962], [3.112, 8.358, 18.335], [8.455, 4.445, 18.522], [4.749, 6.636, 15.808], [3.131, 1.524, 22.008], [9.741, 8.418, 18.816], [10.128, 1.836, 19.911], [3.129, 2.778, 23.591], [3.242, 0.491, 18.2], [1.324, 3.979, 16.522], [3.18, 1.692, 19.875], [6.63, 4.244, 22.198], [6.63, 6.769, 22.005], [6.592, 1.739, 19.899], [8.391, 5.899, 20.301], [1.438, 0.404, 20.36], [4.942, 2.891, 19.991], [8.38, 0.111, 22.489], [1.378, 5.363, 22.487], [6.609, 2.978, 17.948], [6.935, 8.553, 18.967], [8.379, 1.484, 23.959], [1.38, 0.113, 22.49], [10.229, 5.655, 18.402], [8.381, 5.36, 22.487], [10.132, 6.769, 22.005], [6.629, 8.026, 23.587], [3.13, 9.497, 22.199], [8.91, 6.676, 10.903], [8.142, 5.744, 12.638], [2.905, 2.02, 16.392], [8.775, 9.825, 16.474], [1.452, 2.87, 20.096], [3.261, 6.999, 14.466], [10.302, 1.996, 15.702], [1.025, 9.161, 11.071], [9.81, 0.048, 14.054], [8.707, 4.35, 16.55], [10.186, 3.765, 15.894], [4.983, 1.771, 16.149], [1.438, 8.745, 13.45], [1.308, 9.601, 18.582], [3.989, 8.818, 12.586], [9.072, 0.745, 15.555], [6.133, 6.276, 14.526], [4.862, 5.592, 20.334], [5.243, 8.188, 16.884], [6.456, 5.723, 12.931], [6.535, 0.529, 18.013], [1.041, 10.367, 14.113]]}, "run_times": ["melt and quench of 2 cells with the learned potential PET-MAD, 64 runs (166 atoms): 2,104 to 4,694 s each on 4 vCPUs (AMD EPYC, Intel Xeon).", "r²SCAN relaxation in VASP, 128 runs (166 atoms): 551 to 18,823 s each on 16 vCPUs (AMD EPYC, Intel Xeon).", "HSE06 single point in VASP, 4 runs (166 atoms): 1,430 to 2,333 s each on 16 vCPUs (AMD EPYC, Intel Xeon)."]}